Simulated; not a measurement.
{"formula": "InCl", "space_group": "P2_13", "property": "relaxed structure and ground state", "method": {"name": "revPBE+D3", "program": "dft", "in_general": "The crystal is relaxed with density functional theory in a plane-wave PAW code, using revPBE+D3, with spin. That is revPBE, a GGA functional, with the D3(BJ) correction for dispersion forces. DFT starts from a learned potential's guess (PET-MAD or PET-OMat) where that lies near the starting structure, and from the starting structure too where the guess goes far. A few collinear magnetic orders are tried wherever a moment survives, and the relaxation keeps the starting symmetry unless such an order lowers it. All this is at 0 K, for perfectly ordered crystals, without zero-point energy, spin–orbit coupling or a Hubbard U."}, "structure": {"cell": {"a": 12.264}, "sites": [["In", "4a", 0.0328, 0.0328, 0.0328], ["In", "4a", 0.4651, 0.4651, 0.4651], ["In", "12b", 0.0324, 0.7515, 0.7812], ["In", "12b", 0.0315, 0.7471, 0.284], ["Cl", "4a", 0.2066, 0.2066, 0.2066], ["Cl", "4a", 0.7997, 0.7997, 0.7997], ["Cl", "12b", -0.0002, 0.3013, 0.9468], ["Cl", "12b", 0.0092, 0.3015, 0.4425]], "relaxed_in": "revPBE+D3", "starting_structure": "a measured one from the Crystallography Open Database", "before_relaxation": {"space_group": "P2_13", "cell": {"a": 12.368}, "sites": [["In", "4a", 0.032, 0.032, 0.032], ["In", "4a", 0.469, 0.469, 0.469], ["In", "12b", 0.028, 0.752, 0.778], ["In", "12b", 0.0292, 0.7487, 0.2788], ["Cl", "4a", 0.2029, 0.2029, 0.2029], ["Cl", "4a", 0.7983, 0.7983, 0.7983], ["Cl", "12b", 0.004, 0.304, 0.9472], ["Cl", "12b", 0.0097, 0.3025, 0.45]]}}, "values": {"volume_Å3_per_atom": 28.82, "density_g_per_cm3": 4.33, "formation_energy_eV_per_atom": -0.922, "band_gap_eV": 2.13, "least_direct_gap_eV": 2.13, "magnetic_order": "none"}, "measured": ["Measured at an unlisted temperature: a = 12.368 Å (Acta Crystallographica 20, 905, 1966; COD 2310999). The relaxed volume is 2.5% smaller. In the measured cell, the relaxed fractional coordinates put every atom within 0.10 Å of its measured place."], "notes_on_the_results": {"notes": ["Relaxed InCl: space group P2_13, 64 atoms in the primitive cell, 28.82 Å³ per atom, 4.33 g/cm³", "Neighbours: In1 and In2 have 3 Cl at 2.90 to 2.91 Å and 3 In at 3.48 to 3.55 Å. In3 has 6 Cl (3 at 2.89 to 2.96 and 3 at 3.37 to 3.53 Å) and 3 In (1 at 3.48 and 2 at 3.55 Å). In4 has 6 Cl at 2.90 to 3.49 Å and 3 In (1 at 3.55 and 2 at 3.56 Å) [1 more Cl at 4.15 Å]. Cl1 has 6 In (3 at 2.96 and 3 at 3.37 Å). Cl2 has 6 In (3 at 2.92 and 3 at 3.49 Å). Cl3 has 6 In at 2.89 to 3.48 Å. Cl4 has 3 In (2 at 2.90 and 1 at 2.96 Å).", "Formation energy: −0.922 eV per atom, from fcc In (space group Fm-3m, not its usual form) and Cl₂ molecules.", "Magnetism: no moments survive from a start with parallel spins.", "Band gap (revPBE+D3): 2.13 eV, direct, at a point near k = (0.22, 0, 0.17). Here k is in the reciprocal axes of the conventional cell."]}, "run_times": {"this_calculation": ["The learned potential PET-MAD, first guess at the structure, which DFT may not use (64 atoms): 14 s on 4 vCPUs (AMD EPYC).", "revPBE+D3 single point (64 atoms, 2×2×2 k-mesh, spin-polarised): 17 s on 16 vCPUs (AMD EPYC).", "revPBE+D3 relaxation, 2 runs (64 atoms): 20 s (3×3×3 k-mesh, 3 steps) and 30 s (2×2×2 k-mesh, 7 steps) on 16 vCPUs (AMD EPYC).", "revPBE+D3 single point with band energies, 4 runs (64 atoms, 2×2×2 k-mesh): from 23 s (bands at 7 k-points) to 42 s (bands at 16 k-points) on 16 vCPUs (AMD EPYC), summing to 2.2 min.", "s-dftd3, D3 dispersion energies at several volumes (64 atoms): 1 s on 4 vCPUs (Intel Xeon).", "Together these used 55 vCPU-minutes."]}}